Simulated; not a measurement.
{"formula": "HfV2O6", "space_group": "C2/m", "property": "electric field gradients and quadrupole couplings", "method": {"name": "r²SCAN+U (U = 1 eV on V)", "program": "dft", "known_error": "In our tests on 74 crystals, none a known magnet or with a U, 83 quadrupole couplings lay typically 10% from the measured ones, but small ones can be far off, and in four salts with nearly degenerate d orbitals Fe's Mössbauer splittings were mostly 1.6 to 3 times too large."}, "notes": ["The gradients are for atoms at rest. Vzz is the tensor's principal value of largest size. A coupling is the size of eQVzz/h, for the isotope's tabulated quadrupole moment Q (Stone, IAEA, INDC(NDS)-0833, 2021). A site's number counts its element's sites in the structure's order.", "Spin–orbit coupling is left out, which can move the gradients at and beside Hf. In our tests it moved some heavy elements' by next to nothing, and Bi's in Bi₂Se₃ by over half.", "The gradients are those of the magnetic state, whose order, uneven filling of the orbitals or slight distortion can give a site a gradient or an asymmetry that the structure's symmetry forbids. Where it makes a site's atoms differ, the largest is given. An NQR line leaves out the hyperfine field of that order, which would split it.", "The remaining notes are on the crystal's structure and ground state.", "r²SCAN+U can choose the wrong magnetic order, or give one to a crystal that really has none.", "A U can give moments to a compound with one d electron that really has none, as it does the metal SrVO₃, and VO₂, whose ions really pair."], "caution": "The crystal's structure or ground state is in some doubt; see the notes after the results.", "structure": {"cell": {"a": 10.33, "b": 3.385, "c": 7.069, "beta": 97.7}, "sites": [["Hf", "2a", 0, 0, 0], ["V", "4i", 0.2534, 0, 0.677], ["O", "4i", 0.1188, 0, 0.7857], ["O", "4i", 0.1926, 0, 0.4003], ["O", "4i", 0.397, 0, 0.8784]], "relaxed_in": "r²SCAN+U (U = 1 eV on V)", "starting_structure": "a calculated one from the Alexandria database"}, "values": {"sites": {"Hf": {"Vzz_1e21_V_per_m2": 26.5, "asymmetry": 0.66, "isotope": "177Hf", "quadrupole_coupling_size_MHz": 2159, "highest_NQR_line_MHz": 442}, "V": {"Vzz_1e21_V_per_m2": 8.5, "asymmetry": 0.02, "Vzz_axis": "towards a neighbouring O", "isotope": "51V", "quadrupole_coupling_size_MHz": 10.7, "highest_NQR_line_MHz": 2.29}, "O1": {"Vzz_1e21_V_per_m2": 1.82, "asymmetry": 0.21, "isotope": "17O", "quadrupole_coupling_size_MHz": 1.13, "highest_NQR_line_MHz": 0.335}, "O2": {"Vzz_1e21_V_per_m2": -3.4, "asymmetry": 0.43, "isotope": "17O", "quadrupole_coupling_size_MHz": 2.1, "highest_NQR_line_MHz": 0.61}, "O3": {"Vzz_1e21_V_per_m2": 2.53, "asymmetry": 0.47, "isotope": "17O", "quadrupole_coupling_size_MHz": 1.57, "highest_NQR_line_MHz": 0.452}}}, "ground_state": {"method": "r²SCAN+U", "program": "dft", "energy_above_hull_meV_per_atom": 53, "magnetic_order": "antiferromagnetic"}, "notes_on_the_results": {"notes": ["By Löwdin's projections, V's d orbitals hold 3.22 electrons, and dxy + dx²−y² − (dxz + dyz)/2 − dz² is +0.49, with z along the axis of Vzz. These counts move charge from anions to cations, so they compare only between sites with like neighbours, and to about 0.03 electron. A positive imbalance makes Vzz more positive, but uneven p orbitals, which aren't counted, often outweigh it.", "The remaining notes are on the crystal's structure and ground state.", "The electrons with a U may settle in several states, and this is the lowest that a search found in this cell."]}, "run_times": {"this_property": ["r²SCAN+U single point with electric field gradients (18 atoms, 192 k-points, spin-polarised): 13 s on 16 vCPUs (AMD EPYC).", "r²SCAN+U single point (18 atoms, 192 k-points, spin-polarised): 25 s on 16 vCPUs (AMD EPYC).", "Together these used 10 vCPU-minutes."]}}